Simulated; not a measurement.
{"formula": "Rh2IrTe6", "space_group": "C2/m", "property": "Mössbauer parameters", "of": {"nucleus": "193Ir"}, "method": {"name": "r²SCAN", "program": "dft", "known_error": "These runs use's own PAW data, which differ from the ground state's."}, "notes": ["Spin–orbit coupling is left out, which can move the gradients at and beside Ir and Te. In our tests it moved some heavy elements' by next to nothing, and Bi's in Bi₂Se₃ by over half."], "structure": {"cell": {"a": 20.096, "b": 4.02, "c": 5.377, "beta": 90.18}, "sites": [["Rh", "4i", 0.3409, 0, 0.5064], ["Ir", "2a", 0, 0, 0], ["Te", "4i", 0.1211, 0, 0.2092], ["Te", "4i", 0.2187, 0, 0.7374], ["Te", "4i", 0.4558, 0, 0.2801]], "relaxed_in": "r²SCAN", "starting_structure": "a calculated one, made by putting other elements into a structure from the Materials Project or the Crystallography Open Database and relaxing it with the learned potential PET-OMat"}, "values": {"sites": {"Ir": {"isomer_shift_mm_per_s": -0.71, "quadrupole_splitting_mm_per_s": 1.37, "Vzz_1e21_V_per_m2": 8.73, "asymmetry": 0.35, "Vzz_axis": "at 54° to its shortest bond (to Te)"}}}, "ground_state": {"method": "r²SCAN", "program": "dft", "energy_above_hull_meV_per_atom": 0, "magnetic_order": "none"}, "notes_on_the_results": {"notes": ["The parameters are for atoms at rest. Velocities are for the γ ray of 73 keV. The splitting has the sign of eQVzz, for the ground level's tabulated quadrupole moment Q of +751 mb (Stone, IAEA, INDC(NDS)-0833, 2021).", "By Löwdin's projections in the DFT code, Ir's d orbitals hold 8.13 electrons, and dxy + dx²−y² − (dxz + dyz)/2 − dz² is +0.01, with z along the axis of Vzz. These counts move charge from anions to cations, so they compare only between sites with like neighbours, and to about 0.03 electron. A positive imbalance makes Vzz more positive, but uneven p orbitals, which aren't counted, often outweigh it.", "The isomer shift is against Ir metal, from the density at the nucleus by a straight line that is fitted to the measured shifts of 7 sites. So few sites make the known error itself unsure, and five of them are complex ions, which we calculated in salts of our own choice."]}, "run_times": {"this_property": ["r²SCAN single point with electric field gradients (9 atoms, 1,760 k-points): 73 s on 16 vCPUs (Intel Xeon).", "r²SCAN single point with electric field gradients on a coarser k-mesh as a check (9 atoms, 960 k-points): 3.2 min on 4 vCPUs (Intel Xeon).", "r²SCAN single point (9 atoms, 400 k-points): 16 s on 16 vCPUs (AMD EPYC).", "Together these used 36 vCPU-minutes."]}}